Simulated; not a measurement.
{"formula": "C9H10HoN3O9", "space_group": "P-1", "property": "electric field gradients and quadrupole couplings", "method": {"name": "r²SCAN+rVV10", "program": "our DFT code", "known_error": "In our tests on 74 crystals, 83 quadrupole couplings of various elements lay typically 10% from the measured ones, and within 25% four times in five, though small ones can be far off."}, "notes": ["The gradients are for atoms at rest. Vzz is the tensor's principal value of largest size. A coupling is the size of eQVzz/h, for the isotope's tabulated quadrupole moment Q (Stone, IAEA, INDC(NDS)-0833, 2021). A site's number counts its element's sites in the structure's order.", "Our tests had no ²H, and no ¹⁴N in a molecule. Where water or a CH₃, NH₃ or NH₄ group turns, a measured coupling is an average, and can be far smaller.", "Any hyperfine field from the 4f moments of Ho is left out.", "The remaining notes are on the crystal's structure and ground state.", "Ho is calculated as trivalent, with its 4f electrons held in the core, so their moment and levels are left out. Its PAW file is pslibrary's, regenerated with an added f projector that was set by agreement with VASP.", "The gap in r²SCAN+rVV10 is usually too narrow, but the 4f levels that are left out, above all Pr's and Tb's, can really lie inside a wide gap, and make the real one narrower still."], "caution": "Some of these results are doubtful; see the notes after them.", "values": {"sites": {"Ho": {"Vzz_1e21_V_per_m2": null}, "C1": {"Vzz_1e21_V_per_m2": 3.73, "asymmetry": 0.27}, "C2": {"Vzz_1e21_V_per_m2": 3.81, "asymmetry": 0.49}, "C3": {"Vzz_1e21_V_per_m2": 1.97, "asymmetry": 0.52}, "C4": {"Vzz_1e21_V_per_m2": 3.33, "asymmetry": 0.25}, "C5": {"Vzz_1e21_V_per_m2": 3.18, "asymmetry": 0.19}, "C6": {"Vzz_1e21_V_per_m2": 2.29, "asymmetry": 0.53}, "C7": {"Vzz_1e21_V_per_m2": -2.05, "asymmetry": 0.42}, "C8": {"Vzz_1e21_V_per_m2": -2.73, "asymmetry": 0.29}, "C9": {"Vzz_1e21_V_per_m2": 3.78, "asymmetry": 0.28}, "O1": {"Vzz_1e21_V_per_m2": -11.5, "asymmetry": 0.84, "isotope": "17O", "quadrupole_coupling_size_MHz": 7.09, "highest_NQR_line_MHz": 1.92}, "O2": {"Vzz_1e21_V_per_m2": -11.4, "asymmetry": 0.66, "isotope": "17O", "quadrupole_coupling_size_MHz": 7.04, "highest_NQR_line_MHz": 1.97}, "O3": {"Vzz_1e21_V_per_m2": -12.5, "asymmetry": 0.7, "isotope": "17O", "quadrupole_coupling_size_MHz": 7.75, "highest_NQR_line_MHz": 2.15}, "O4": {"Vzz_1e21_V_per_m2": -12.4, "asymmetry": 0.41, "isotope": "17O", "quadrupole_coupling_size_MHz": 7.65, "highest_NQR_line_MHz": 2.23}, "O5": {"Vzz_1e21_V_per_m2": -14.2, "asymmetry": 0.74, "isotope": "17O", "quadrupole_coupling_size_MHz": 8.8, "highest_NQR_line_MHz": 2.43}, "O6": {"Vzz_1e21_V_per_m2": -13.9, "asymmetry": 0.76, "isotope": "17O", "quadrupole_coupling_size_MHz": 8.6, "highest_NQR_line_MHz": 2.37}, "O7": {"Vzz_1e21_V_per_m2": -11.6, "asymmetry": 0.59, "isotope": "17O", "quadrupole_coupling_size_MHz": 7.17, "highest_NQR_line_MHz": 2.03}, "O8": {"Vzz_1e21_V_per_m2": -12.8, "asymmetry": 0.76, "isotope": "17O", "quadrupole_coupling_size_MHz": 7.92, "highest_NQR_line_MHz": 2.18}, "O9": {"Vzz_1e21_V_per_m2": -11.4, "asymmetry": 0.61, "isotope": "17O", "quadrupole_coupling_size_MHz": 7.08, "highest_NQR_line_MHz": 2.0}, "N1": {"Vzz_1e21_V_per_m2": -8.7, "asymmetry": 0.65, "Vzz_axis": "at 48° to its shortest bond (to N)", "isotope": "14N", "quadrupole_coupling_size_MHz": 4.3, "highest_NQR_line_MHz": 3.93}, "N2": {"Vzz_1e21_V_per_m2": -8.15, "asymmetry": 0.42, "Vzz_axis": "at 66° to its shortest bond (to N)", "isotope": "14N", "quadrupole_coupling_size_MHz": 4.03, "highest_NQR_line_MHz": 3.44}, "N3": {"Vzz_1e21_V_per_m2": 5.65, "asymmetry": 1.0, "isotope": "14N", "quadrupole_coupling_size_MHz": 2.79, "highest_NQR_line_MHz": 2.79}, "H1": {"Vzz_1e21_V_per_m2": 3.7, "asymmetry": 0.14, "isotope": "2H", "quadrupole_coupling_size_MHz": 0.256, "highest_NQR_line_MHz": 0.201}, "H2": {"Vzz_1e21_V_per_m2": 3.73, "asymmetry": 0.12, "isotope": "2H", "quadrupole_coupling_size_MHz": 0.258, "highest_NQR_line_MHz": 0.201}, "H3": {"Vzz_1e21_V_per_m2": 2.76, "asymmetry": 0.05, "isotope": "2H", "quadrupole_coupling_size_MHz": 0.19, "highest_NQR_line_MHz": 0.145}, "H4": {"Vzz_1e21_V_per_m2": 3.51, "asymmetry": 0.13, "isotope": "2H", "quadrupole_coupling_size_MHz": 0.243, "highest_NQR_line_MHz": 0.19}, "H5": {"Vzz_1e21_V_per_m2": 2.76, "asymmetry": 0.05, "isotope": "2H", "quadrupole_coupling_size_MHz": 0.191, "highest_NQR_line_MHz": 0.146}, "H6": {"Vzz_1e21_V_per_m2": 3.49, "asymmetry": 0.14, "isotope": "2H", "quadrupole_coupling_size_MHz": 0.241, "highest_NQR_line_MHz": 0.189}, "H7": {"Vzz_1e21_V_per_m2": 3.32, "asymmetry": 0.15, "isotope": "2H", "quadrupole_coupling_size_MHz": 0.229, "highest_NQR_line_MHz": 0.181}, "H8": {"Vzz_1e21_V_per_m2": 2.86, "asymmetry": 0.06, "isotope": "2H", "quadrupole_coupling_size_MHz": 0.198, "highest_NQR_line_MHz": 0.151}, "H9": {"Vzz_1e21_V_per_m2": 3.11, "asymmetry": 0.15, "isotope": "2H", "quadrupole_coupling_size_MHz": 0.215, "highest_NQR_line_MHz": 0.169}, "H10": {"Vzz_1e21_V_per_m2": 2.82, "asymmetry": 0.19, "isotope": "2H", "quadrupole_coupling_size_MHz": 0.195, "highest_NQR_line_MHz": 0.155}}}, "structure": {"cell": {"a": 7.858, "b": 9.074, "c": 9.968, "alpha": 66.16, "beta": 72.96, "gamma": 81.34}, "sites": [["Ho", "2i", 0.1215, 0.4465, 0.2054], ["C", "2i", 0.024, 0.5896, 0.4561], ["C", "2i", 0.0718, 0.7734, 0.8876], ["C", "2i", 0.1847, 0.9113, 0.8435], ["C", "2i", 0.2226, 0.9465, 0.958], ["C", "2i", 0.2545, 0.9994, 0.6906], ["C", "2i", 0.33, 0.0705, 0.9233], ["C", "2i", 0.369, 0.1209, 0.6548], ["C", "2i", 0.4064, 0.1547, 0.7688], ["C", "2i", 0.4774, 0.4625, 0.9506], ["O", "2i", -0.0028, 0.7713, 0.7915], ["O", "2i", 0.0151, 0.3226, 0.4677], ["O", "2i", 0.0555, 0.6627, 0.0166], ["O", "2i", 0.0985, 0.6322, 0.3181], ["O", "2i", 0.1752, 0.9622, 0.3634], ["O", "2i", 0.1897, 0.4991, 0.7294], ["O", "2i", 0.3187, 0.429, 0.9787], ["O", "2i", 0.3362, 0.2359, 0.2813], ["O", "2i", 0.3956, 0.5589, 0.1514], ["N", "2i", 0.4444, 0.6866, 0.4587], ["N", "2i", 0.464, 0.2229, 0.5173], ["N", "2i", 0.4772, 0.7251, 0.3091], ["H", "2i", 0.0844, 0.037, 0.3207], ["H", "2i", 0.1151, 0.8616, 0.4286], ["H", "2i", 0.1629, 0.8741, 0.0758], ["H", "2i", 0.2442, 0.4598, 0.8147], ["H", "2i", 0.2256, 0.972, 0.6034], ["H", "2i", 0.2756, 0.5645, 0.6383], ["H", "2i", 0.2968, 0.125, 0.3212], ["H", "2i", 0.3546, 0.0997, 1.0109], ["H", "2i", 0.3965, 0.2387, 0.3543], ["H", "2i", 0.4198, 0.6646, 0.2668]], "relaxed_in": "r²SCAN+rVV10", "starting_structure": "a measured one from the Crystallography Open Database"}, "ground_state": {"method": "r²SCAN+rVV10", "program": "our DFT code", "energy_above_hull_meV_per_atom": 152, "magnetic_order_without_4f_moments": "none"}, "notes_on_the_results": {"notes": ["In 10²¹ V/m², Vzz comes out as +7.42 (asymmetry 0.40) at Ho. That isn't given as a value, since the 4f electrons are frozen as a round shell, which leaves out their own gradient.", "By Löwdin's projections, N1's p orbital along the axis of Vzz holds 1.46 electrons, and the two across it 1.07 each on average; N2's p orbital along the axis of Vzz holds 1.51 electrons, and the two across it 1.12 each on average; N3's p orbital along the axis of Vzz holds 1.08 electrons, and the two across it 1.39 each on average. These counts move charge from anions to cations, so they compare only between sites with like neighbours, and to about 0.03 electron. In our tests such counts followed large changes of a gradient, but not always those of about 10%.", "Where the asymmetry is near 1, Vzz's sign and axis say little.", "The remaining notes are on the crystal's structure and ground state.", "Its volume ends 7% smaller than in the measured structure from which it began. The calculation leaves out thermal and zero-point expansion."]}, "run_times": {"this_property": ["Our DFT code, r²SCAN+rVV10 single point with electric field gradients (64 atoms, 72 k-points): 42 s on 16 vCPUs (AMD EPYC).", "Our DFT code, r²SCAN+rVV10 single point (64 atoms, 72 k-points): 59 s on 16 vCPUs (AMD EPYC).", "Together these used 27 vCPU-minutes."]}}